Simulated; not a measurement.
{"formula": "Ca3Au7Ge4", "space_group": "C2/m", "property": "electric field gradients and quadrupole couplings", "method": {"name": "r²SCAN", "program": "dft", "known_error": "These runs use's own PAW data, which differ from the ground state's."}, "notes": ["The gradients are for atoms at rest. Vzz is the tensor's principal value of largest size. A coupling is the size of eQVzz/h, for the isotope's tabulated quadrupole moment Q (Stone, IAEA, INDC(NDS)-0833, 2021). A site's number counts its element's sites in the structure's order.", "Spin–orbit coupling is left out, which can move the gradients at and beside Au. In our tests it moved some heavy elements' by next to nothing, and Bi's in Bi₂Se₃ by over half."], "caution": "Some of these results are doubtful; see the notes after them.", "structure": {"cell": {"a": 16.283, "b": 4.388, "c": 9.66, "beta": 125.38}, "sites": [["Ca", "2a", 0, 0, 0], ["Ca", "4i", 0.3224, 0, 0.3294], ["Au", "2c", 0, 0, 0.5], ["Au", "4i", 0.1421, 0, 0.3958], ["Au", "4i", 0.3092, 0, 0.9538], ["Au", "4i", 0.4977, 0, 0.7415], ["Ge", "4i", 0.1161, 0, 0.8306], ["Ge", "4i", 0.3205, 0, 0.6975]], "relaxed_in": "r²SCAN", "starting_structure": "a calculated one from the Alexandria database"}, "values": {"sites": {"Ca1": {"Vzz_1e21_V_per_m2": -2.82, "asymmetry": 0.51, "isotope": "43Ca", "quadrupole_coupling_size_MHz": 2.78, "highest_NQR_line_MHz": 0.58}, "Ca2": {"Vzz_1e21_V_per_m2": -1.09, "asymmetry": 0.13, "isotope": "43Ca", "quadrupole_coupling_size_MHz": 1.07, "highest_NQR_line_MHz": 0.23}, "Au1": {"Vzz_1e21_V_per_m2": -23.8, "asymmetry": 0.89, "Vzz_axis": "towards a neighbouring Ge", "isotope": "197Au", "quadrupole_coupling_size_MHz": 315, "highest_NQR_line_MHz": 177}, "Au2": {"Vzz_1e21_V_per_m2": -9.75, "asymmetry": 0.94, "Vzz_axis": "along b", "isotope": "197Au", "quadrupole_coupling_size_MHz": 129, "highest_NQR_line_MHz": 73.3}, "Au3": {"Vzz_1e21_V_per_m2": -11.9, "asymmetry": 0.83, "Vzz_axis": "towards a neighbouring Au", "isotope": "197Au", "quadrupole_coupling_size_MHz": 157, "highest_NQR_line_MHz": 87.2}, "Au4": {"Vzz_1e21_V_per_m2": 22.2, "asymmetry": 0.43, "Vzz_axis": "along c", "isotope": "197Au", "quadrupole_coupling_size_MHz": 294, "highest_NQR_line_MHz": 151}, "Ge1": {"Vzz_1e21_V_per_m2": -6.92, "asymmetry": 0.03, "isotope": "73Ge", "quadrupole_coupling_size_MHz": 32.8, "highest_NQR_line_MHz": 5.47}, "Ge2": {"Vzz_1e21_V_per_m2": 5.51, "asymmetry": 0.37, "isotope": "73Ge", "quadrupole_coupling_size_MHz": 26.1, "highest_NQR_line_MHz": 4.31}}}, "ground_state": {"method": "r²SCAN", "program": "dft", "energy_above_hull_meV_per_atom": 28, "magnetic_order": "none"}, "notes_on_the_results": {"notes": ["By Löwdin's projections in the DFT code, Au1's d orbitals hold 9.67 electrons, and dxy + dx²−y² − (dxz + dyz)/2 − dz² is +0.12, with z along the axis of Vzz; Au3's d orbitals hold 9.63 electrons, and dxy + dx²−y² − (dxz + dyz)/2 − dz² is +0.03, with z along the axis of Vzz; Au4's d orbitals hold 9.65 electrons, and dxy + dx²−y² − (dxz + dyz)/2 − dz² is −0.06, with z along the axis of Vzz. These counts move charge from anions to cations, so they compare only between sites with like neighbours, and to about 0.03 electron. A positive imbalance makes Vzz more positive, but uneven p orbitals, which aren't counted, often outweigh it.", "The gradient at Au1, Au2, Au3 and Au4 is less sure than the known error says. Those of linear gold(I) were 11 to 38% too small, and those of square-planar gold(III) up to 1.9 mm/s off, most of all where the measured one is near zero.", "At Ca1, Ca2, Ge1 and Ge2, a coarser mesh of k-points may change the gradient by up to a quarter, or by 0.04 × 10²¹ V/m² where it is small.", "Where the asymmetry is near 1, Vzz's sign and axis say little.", "The remaining notes are on the crystal's structure and ground state.", "Another structure of this formula, one from the Materials Project in space group Imm2, lies 14 meV per atom below the crystal."]}, "run_times": {"this_property": ["r²SCAN single point with electric field gradients (14 atoms, 675 k-points): 46 s on 16 vCPUs (Intel Xeon).", "r²SCAN single point with electric field gradients on a coarser k-mesh as a check (14 atoms, 324 k-points): 3.6 min on 4 vCPUs (Intel Xeon).", "r²SCAN single point (14 atoms, 324 k-points): 40 s on 16 vCPUs (Intel Xeon).", "Together these used 37 vCPU-minutes."]}}